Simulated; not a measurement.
{"fragment": "Al(C2H5)3", "formula": "AlC6H15", "face": "RhAl(110)", "about": "Part of a network of reactions for the thermal atomic layer deposition of RhAl on itself. The slab was cut from the crystal at rev-vdW-DF2's lattice (a = 2.990 Å), and is 6.4 Å thick, with its lowest 50% of atoms held and Al and Rh outermost. In rev-vdW-DF2 it had the lowest surface energy of 8 endings of 5 low-index faces that aren't polar, each in its smallest cell, at chemical potentials midway between those of the film's equilibria with its two neighbouring solids. In rev-vdW-DF2's tests of this slab with Cl, CO and an adatom, a finer k-mesh than the energies' moved an energy of adsorption by up to 0.04 eV (2.3%), a wider cell (where the site was the same) by 0.009 eV (0.5%), and more held layers by 0.06 eV (3.7%), where the percentages are of those energies' mean size.", "method": "Plane-wave PAW DFT. rev-vdW-DF2 made the structures and vibrations, from starts that learned potentials proposed, and r²SCAN+rVV10, optB88-vdW and RPBE are single points on those structures. optB88-vdW is close kin to rev-vdW-DF2, so their agreement shows little, and RPBE has no dispersion, so it binds large fragments too weakly. A star marks what is adsorbed. Each fragment is alone in its cell on a clean face, where a film that grows is crowded and rough. Energies are electronic, with no zero-point energy unless they say so. The slab is Al32Rh32, with its lowest 32 atoms held, in a cell of 1.01 nm² by 25 Å, with a dipole correction. Its k-mesh is 2×2 shifted for structures and 3×3 for energies, which are extrapolated from a Gaussian smearing of 0.2 eV. Each energy had a search for lower electronic states. rev-vdW-DF2's also tested for a magnet, and the other methods have spin only where it found one. Free molecules and solids were relaxed in rev-vdW-DF2 too, in cells and meshes of their own, and each method has one cutoff for them and the slab. Atoms count as bonded within 1.22 times the sum of their covalent radii plus 0.1 Å, and hollows of different stacking aren't told apart. Wavenumbers are with the slab held still, so by the reduced mass the stretch of a bond to one of its atoms is too low, by up to about half where that atom is much the lighter.", "search": "The learned potential PET-MAD relaxed 112 starts, which were made by bringing the free molecule down onto the face, and as that could put its centre on the slab, 72 more that were docked. It then tried 96 changes to the lowest. Another learned potential relaxed 144 more starts. DFT relaxed 5 of the proposed structures.", "known_errors": ["Against 9 binding energies of H, O and small molecules on Ru, Rh and Ir, derived from measurements, the mean absolute error was 0.33 eV (29% of the mean size) in rev-vdW-DF2, 0.49 (43%) in r²SCAN+rVV10, 0.33 (29%) in optB88-vdW and 0.29 (25%) in RPBE. In rev-vdW-DF2, all of them were too strong. RPBE's error is mostly that of NH₃ and two alkanes, which it binds too weakly or not at all. In rev-vdW-DF2, 7 differences between them of over 0.2 eV (0.61 on average) were 25% off, and 100% had the right sign. So rev-vdW-DF2 missed our pass mark (0.2 eV and 25%, with differences under 50% off and 85% right in sign). Trends between faces are barely tested. No measured case had a halogen, a precursor or a large ligand, or was on Mo or a compound.", "In all 26 whole reactions that were checked against tabulated enthalpies (of metal halides, carbonyls and RuO₄), all four methods put the way from the gaseous precursor to the film too far uphill, by a mean 1.6 to 1.9 eV a molecule (47% to 57% of the mean size). Their spread doesn't show this error, and how it's shared among the steps is unknown.", "A random 75 early fragments were searched again, about three times as hard and from another seed. In rev-vdW-DF2 that found a state over 0.1 eV lower (3% of a mean formation energy) in 6 of them, by at most 0.8 eV. The larger ones among them had had about 50 to 65 starts on PET-MAD, where later ones have 112."], "adsorption_energy_eV": {"reaction": "Al(C2H5)3(g) → Al(C2H5)3*", "rev-vdW-DF2": -1.74, "r²SCAN+rVV10": -1.99, "optB88-vdW": -1.72, "RPBE": -0.16, "range": "1.83 eV, 130% of their mean size (0.27 eV without RPBE)", "signs": "agree"}, "formation_energy_eV": {"reaction": "Al(solid) + 6 CH4(g) → Al(C2H5)3* + 4.5 H2(g)", "rev-vdW-DF2": 2.67, "r²SCAN+rVV10": 2.9, "optB88-vdW": 2.48, "RPBE": 4.8, "range": "2.32 eV, 72% of their mean size (0.42 eV without RPBE)", "signs": "agree"}, "desorption": {"about": "Whole, by detailed balance with an ideal gas, assuming that every collision sticks with no barrier, on 15 sites a nm². It may react sooner. The adsorbate's atoms vibrate harmonically on a rigid slab, with imaginary modes and those under 50 cm⁻¹ raised to that, which understates the entropy of what is loosely bound.", "°C": [200, 300, 400], "rev-vdW-DF2_zero_point_change_on_adsorbing_eV": -0.0, "free_energy_of_adsorption_at_10_Pa_eV": {"rev-vdW-DF2": [-0.27, 0.04, 0.34], "r²SCAN+rVV10": [-0.52, -0.21, 0.09], "optB88-vdW": [-0.25, 0.05, 0.35]}, "log10_rate_constant_per_s": {"rev-vdW-DF2": [1.0, 4.1, 6.3], "r²SCAN+rVV10": [-1.6, 2.0, 4.5], "optB88-vdW": [1.2, 4.3, 6.4], "range": [2.8, 2.3, 1.9]}, "unbound_at_this_structure_or_too_weakly_bound_for_a_rate_in": ["RPBE"]}, "in_rev-vdW-DF2": {"bonded": "Al to 1 Al and 2 Rh; C to 1 Rh", "bonds_to_the_slab_Å": {"Al1–Rh(s)": [2.57, 2.72], "Al1–Al(s)": [2.82], "C2–Rh(s)": [2.25]}, "own_bonds_Å": {"Al1–C2": 2.44, "C2–C5": 1.53, "Al1–C9": 2.05, "C9–C12": 1.53, "Al1–C16": 2.0, "C16–C19": 1.54}, "bader_charge_e": 0.27, "bader_charges_e": {"Al1": 2.06, "C2": -0.29, "C5": 0.02, "C9": -0.64, "C12": 0.01, "C16": -0.62, "C19": 0.03}, "work_function_eV": {"clean": 5.05, "with_it": 4.59}, "d_band_centre_of_the_bonded_atoms_when_clean_eV": -1.61, "largest_move_of_a_slab_atom_Å": 0.28, "wavenumbers_cm-1": "43 63 74 76 95 112 121 143 154 155 191 197 209 222 241 254 270 295 378 484 543 580 596 628 872 892 900 924 935 954 976 986 996 1136 1154 1169 1170 1204 1214 1323 1357 1360 1367 1381 1388 1416 1421 1430 1438 1443 1448 2618 2809 2869 2889 2894 2908 2914 2920 2927 2934 2938 2961 2971 2975 2990", "poses_and_their_eV_above_it_on_the_structures_mesh": [["Al to 1 Al and 2 Rh; C to 1 Rh", 0.0], ["Al to 1 Al and 2 Rh; C to 1 Rh", 0.02], ["Al to 2 Al and 2 Rh; C to 1 Rh", 0.03], ["Al to 2 Al and 2 Rh; C to 1 Rh", 0.05]], "structure_Å": "Al1 0.00 0.00 2.09; C2 -0.91 -2.25 2.26; H3 -1.88 -2.77 2.25; H4 -1.14 -1.44 2.98; C5 0.13 -3.19 2.89; H6 1.17 -2.85 2.75; H7 0.07 -4.20 2.46; H8 -0.05 -3.29 3.97; C9 -1.55 0.98 3.00; H10 -1.36 0.66 4.05; H11 -2.54 0.55 2.74; C12 -1.64 2.50 2.99; H13 -0.68 3.00 3.18; H14 -1.98 2.88 1.98; H15 -2.38 2.90 3.71; C16 1.52 -0.19 3.38; H17 2.35 -0.80 2.96; H18 1.14 -0.75 4.25; C19 2.07 1.17 3.84; H20 1.28 1.78 4.32; H21 2.47 1.76 3.00; H22 2.88 1.06 4.58; Al(s) -1.64 0.79 -0.07; Rh(s) -0.74 -1.68 0.09; Rh(s) 0.96 0.80 -0.15"}, "run_times": ["a search for a fragment's poses with the learned potential PET-MAD (86 atoms): 1,067 s on 16 vCPUs (AMD EPYC).", "relaxations with a learned potential, and not DFT (86 atoms): 38 s on one shared H100.", "rev-vdW-DF2 relaxation of a slab, 6 runs (64 to 86 atoms): 21 to 414 s each on 16 vCPUs (AMD EPYC, Intel Xeon).", "rev-vdW-DF2 single point on a slab, with a search for lower electronic states, 3 runs (64 to 86 atoms): 12 to 406 s each on 16 vCPUs (AMD EPYC, Intel Xeon).", "r²SCAN+rVV10 single point on a slab, with a search for lower electronic states, 2 runs (64 to 86 atoms): 72 to 86 s each on 16 vCPUs (AMD EPYC).", "optB88-vdW single point on a slab, with a search for lower electronic states, 2 runs (64 to 86 atoms): 21 to 44 s each on 16 vCPUs (AMD EPYC, Intel Xeon).", "RPBE single point on a slab, with a search for lower electronic states, 2 runs (64 to 86 atoms): 18 to 33 s each on 16 vCPUs (AMD EPYC, Intel Xeon).", "rev-vdW-DF2 force constants of an adsorbate by finite differences in the DFT code, 4 runs (86 atoms): 325 to 1,234 s each on 16 vCPUs (AMD EPYC, Intel Xeon)."]}